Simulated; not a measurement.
{"formula": "La2Mg12Ag5", "space_group": "R-3m", "property": "Bader charges", "method": {"name": "r²SCAN, with Bader's analysis of the density", "program": "our DFT code", "known_error": "In our tests on over 100 crystals, our DFT code's and VASP's mean charges of an element differed by 0.01 e in the median, and by about 0.3 e at most, in perchlorates, where our DFT code's match a calculation with all the electrons."}, "notes": ["Sites are numbered by element in the order of the structure's list, and are given only where an element's atoms differ by 0.05 e or more.", "A Bader charge is not an oxidation state: in a salt it's usually smaller, and in an alloy it also counts how the atoms share the space.", "Our own script averages the atoms' charges, and gives any maximum of the density on a bond between two like atoms of a non-metal or metalloid to those atoms.", "Electrons between the atoms, as in an electride, count as an atom's unless the density has a maximum there."], "structure": {"cell": {"a": 9.99, "c": 14.69}, "sites": [["La", "6c", 0, 0, 0.3397], ["Mg", "18f", 0.2905, 0, 0], ["Mg", "18h", 0.1586, 0.8414, 0.182], ["Ag", "6c", 0, 0, 0.099], ["Ag", "9d", 0.5, 0, 0.5]], "relaxed_in": "r²SCAN", "starting_structure": "a calculated one from the Alexandria database"}, "values": {"mean_charges_e": {"La": 1.16, "Mg": 1.01, "Ag": -2.88}, "charges_of_unlike_sites_e": {"Mg1": 0.96, "Mg2": 1.05, "Ag1": -1.05, "Ag2": -4.11}, "mean_basin_volumes_Å3": {"La": 29.4, "Mg": 12.1, "Ag": 43.8}}, "ground_state": {"method": "r²SCAN", "program": "our DFT code", "energy_above_hull_meV_per_atom": 28, "magnetic_order": "none"}, "run_times": {"this_property": ["Our DFT code, r²SCAN single point with Bader charges (19 atoms, 200 k-points): 24 s on 16 vCPUs (AMD EPYC)."]}}